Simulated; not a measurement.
{"formula": "ZnAs2", "space_group": "P2_1/c", "property": "point defect", "of": {"defect": "Zn vacancy", "site": ["Zn", "4e", 0.0817, 0.2493, 0.3946]}, "method": {"name": "r²SCAN supercell at one k-point, searched from several starting structures in PBEsol, corrected for its size, and set against HSE06's band edges", "program": "VASP 6.6.1, with our DFT code for the band edges and the permittivity, and pydefect 0.10.1 for the correction", "known_error": "This sort of defect wasn't checked systematically, but donors' levels deeper than 0.1 eV were 0.4 eV from measured ones on average, and anion vacancies' 0.6 eV; formation energies were 0.5 eV off for Schottky and Frenkel pairs, nearly all in halides, and a like calculation of neutral oxygen vacancies was 0.8 eV off."}, "notes": ["Two or more of the vacancy's holes can bond the anions around it in many ways, and the search began from few of those. In our tests on cations' vacancies a wider one lowered some states by over 1 eV, and changed the stable charges of 25 of 38, mostly by adding a positive one low in the gap. So at the charges that hold that many holes the energy may be too high, and a stable charge or a level may be missing or wrong."], "caution": "Some of these results are doubtful; see the notes after them.", "values": {"host_band_gap_eV": 0.91, "stable_charges": [0, -1, -2], "further_charges_may_be_stable": true, "transition_levels": [{"charges": "0/-1", "above_valence_band_eV": 0.16, "below_conduction_band_eV": 0.76, "kind": "probably a shallow acceptor"}, {"charges": "-1/-2", "above_valence_band_eV": 0.54, "below_conduction_band_eV": 0.38}], "formation_energy_with_fermi_level_at_valence_band_top_eV": {"0": 1.52, "-1": 1.68, "-2": 2.22}, "formation_energy_with_fermi_level_in_mid_gap_eV": 1.23, "growth_for_these_energies": {"favours_the_defect": "most", "chemical_potentials_from_elements_at_0_K_eV": {"Zn": -0.67}, "in_equilibrium_with": ["elemental As"]}, "opposite_growth": {"chemical_potentials_from_elements_at_0_K_eV": {"Zn": -0.22}, "in_equilibrium_with": ["solid Zn₃As₂ from the Materials Project"], "adds_to_formation_energy_eV": 0.45}, "unpaired_electrons": {"0": 0, "-1": 1, "-2": 0}}, "structure": {"cell": {"a": 9.274, "b": 7.69, "c": 8.015, "beta": 102.48}, "sites": [["Zn", "4e", 0.0817, 0.2493, 0.3946], ["Zn", "4e", 0.3888, 0.6002, 0.2232], ["As", "4e", 0.067, 0.7442, 0.8924], ["As", "4e", 0.2377, 0.5127, 0.4329], ["As", "4e", 0.2434, 0.5082, 0.9364], ["As", "4e", 0.3852, 0.5759, 0.7194]], "relaxed_in": "r²SCAN", "starting_structure": "a measured one from the Crystallography Open Database"}, "ground_state": {"method": "r²SCAN", "program": "our DFT code", "energy_above_hull_meV_per_atom": 0, "magnetic_order": "none"}, "notes_on_the_results": {"notes": ["Charges from +2 to −2 were calculated, in a supercell of 48 atoms whose images lie 10.9 Å apart. There, at one mean-value k-point, away from Γ, VASP relaxed 14 defect structures with PBEsol, and then, with r²SCAN, the best at each charge that the defect held. A relaxation stops, often at its first step in the second functional, once it is predicted to gain under 4 meV more in the first or 8 meV in the second, and that gain is counted. One that runs out of steps may have up to 50 meV left. The size correction (after Kumagai and Oba) uses a static permittivity of 11.2 to 12.5 by axis, from our DFT code's perturbation theory with r²SCAN. That functional gives this crystal a direct gap of only 0.52 eV, so the permittivity is a rough one, from a coarse k-mesh that avoids the points of high symmetry. Of two sites it is on the one that is lowest at a charge of 0, by 0.34 eV in PBEsol. Its other charges were started only there, and on another site its levels may differ.", "Aligned by the mean electrostatic potential, HSE06's valence-band top lies 0.19 eV below r²SCAN's, and its conduction-band bottom 0.22 eV above r²SCAN's, whose gap is 0.51 eV with the supercell's settings. Unless it is said below, a deep level stays put while those edges move, so its depth changes by that edge's shift.", "At a charge of 0 and −1 the hole has a wide orbital made of the band's own states, so that hole's energy is counted from the valence-band top, and moves with it from r²SCAN to HSE06.", "At a charge of 0, its 4 nearest As (at first 2.41 to 2.47 Å away) move about 0.2 Å inwards. At a charge of −1, with one unpaired electron and 46% of the atoms' spin on two As, its 4 nearest As (at first 2.41 to 2.47 Å away) move about 0.2 Å inwards. At a charge of −2, its 4 nearest As (at first 2.41 to 2.47 Å away) move about 0.2 Å inwards.", "The following capture's numbers are only for information, and aren't settled, since a carrier has a wide orbital, which so small a cell confines. At a charge of −2 the defect can capture a hole from the valence-band top, which frees 0.54 eV. The atoms then move, by 2.2 amu^½ Å in mass-weighted distance, and give 0.09 eV to phonons, so the emission peaks at 0.45 eV. Of that relaxation, 0.02 eV is the correction for the cell's size, mostly for the ions' polarisation beyond it. The motion and its forces are only those within the cell. They relax too little within the cell for the phonons' energy to be told from noise, but by a classical estimate the band is 0.16 eV wide at half its height at 300 K. As it came, that energy is 20 meV, for a Huang–Rhys factor of 4.4, which is only for information. The two states' parabolas cross 0.56 eV up, which is the classical barrier to capture without light. Any error in HSE06's gap passes into these energies.", "The level (0/−1) is probably shallow, since nearly all of its depth is the correction for the cell's size.", "The remaining notes are on the crystal's structure and ground state.", "At its size, the gap in r²SCAN is typically 20 to 40% too narrow, by our tests, and can be under half the real one."]}, "run_times": {"this_property": ["Our DFT code, r²SCAN single point (24 atoms, 3×3×3 k-mesh): 22 s on 4 vCPUs (AMD EPYC).", "Our DFT code, HSE06 single point with band energies (24 atoms, 30 k-points, bands at 2 k-points): 3.9 min on 32 vCPUs (AMD EPYC).", "Our DFT code, r²SCAN single point with band energies (24 atoms, 36 k-points, bands at 4 k-points): 10 s on 16 vCPUs (AMD EPYC).", "Our DFT code, r²SCAN DFPT permittivity and Born charges with their ground state (24 atoms, 18 k-points): 9.9 min on 16 vCPUs (AMD EPYC).", "Our DFT code, r²SCAN DFPT Γ-point phonons with their ground state (24 atoms, 18 k-points): 60 min on 16 vCPUs (AMD EPYC).", "pydefect, finite-size charge corrections, 14 runs: 2 to 3 s each on 4 vCPUs (AMD EPYC), summing to 30 s.", "Its runs, timed or not, include those on the perfect crystal, and any on an element, but not those behind its hull of competing phases."]}}